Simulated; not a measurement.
{"series": "Reduction of Cu(II) with 1 × L, at a net charge of −1, to Cu(I), with no proton", "what_changes": "the ligand L", "about": "These values are gathered from the members' own records, and the series may have further members that aren't given here. A pair of members is compared in the methods that have both. The methods disagree on it if two put it in opposite orders, each by more than any stated margin, and it's otherwise too close to tell if one is within that margin. Signs are counted likewise. A percentage is null where the mean size is within the margin. Agreement between methods doesn't show that they're right.", "quantities": [{"quantity": "standard potential against the hydrogen electrode, in V, with 12 outer waters", "methods_and_checks": ["Single points in def2-TZVPD and SMD water, with any CCSD(T) in a local approximation (DLPNO) and near its basis limit, on B3LYP-D4's structures and vibrations of the lowest forms that a learned potential proposed, at 25 °C. Any CCSD(T) has ωB97M-V's outer waters. All methods share their arrangements, which scatter by about 6 kJ/mol a solute, so small differences between members may be chance. Against 76 potentials that were measured, or follow from measured constants, ωB97M-V's values with 12 outer waters were 0.20 V off on average (34% of their mean size), with a mean error of +0.12. The other methods' average misses were: PBE0-D3(BJ) 0.19, r²SCAN-D4 0.31, CCSD(T) 0.08 (on 12). Between like-charged cases that differ only in the ion or the ligand, the 104 changes were off by 35% of their measured mean size, and 96% of the 83 of 0.2 V or more had the right sign. Within one oxidation state, the 46 changes were off by 14% of their measured mean size, and 100% of the 35 of 0.2 V or more had the right sign. The check of ωB97M-V, whose marks were 0.3 V, 50% and 85%, was passed."], "members": [{"member": "citrate", "note": "[Cu(C₆H₅O₇)(H₂O)₃]⁻ + e⁻ ⇌ [Cu(C₆H₅O₇)(H₂O)]²⁻ + 2 H₂O.", "ωB97M-V": -0.32, "PBE0-D3(BJ)": -0.24, "r²SCAN-D4": -0.51}, {"member": "nitrilotriacetate", "note": "[Cu(C₆H₆NO₆)(H₂O)₂]⁻ + e⁻ ⇌ [Cu(C₆H₆NO₆)(H₂O)]²⁻ + H₂O.", "ωB97M-V": -0.34, "PBE0-D3(BJ)": -0.33, "r²SCAN-D4": -0.63}], "agreement": {"margin": 0.05, "all methods": {"on_each_member's_sign": {"agree": 2, "disagree": 0}, "on_each_pair's_order": {"agree": 0, "disagree": 0, "too_close_to_tell": 1}}, "PBE0-D3(BJ) against ωB97M-V": {"on_each_member's_sign": {"agree": 2, "disagree": 0}, "on_each_pair's_order": {"agree": 0, "disagree": 0, "too_close_to_tell": 1}, "mean_difference": 0.045, "mean_absolute_difference_as_percent_of_the_mean_size": 13.6, "mean_absolute_difference_in_changes_between_members_as_percent_of_their_mean_size": null}, "r²SCAN-D4 against ωB97M-V": {"on_each_member's_sign": {"agree": 2, "disagree": 0}, "on_each_pair's_order": {"agree": 0, "disagree": 0, "too_close_to_tell": 1}, "mean_difference": -0.24, "mean_absolute_difference_as_percent_of_the_mean_size": 72.7, "mean_absolute_difference_in_changes_between_members_as_percent_of_their_mean_size": null}}}, {"quantity": "standard potential against the hydrogen electrode, in V, with no outer waters", "methods_and_checks": ["Single points in def2-TZVPD and SMD water, with any CCSD(T) in a local approximation (DLPNO) and near its basis limit, on B3LYP-D4's structures and vibrations of the lowest forms that a learned potential proposed, at 25 °C. Each species' form was chosen by ωB97M-V, allowing for outer waters, and so needn't be its lowest without them, or in another method. Against 76 potentials that were measured, or follow from measured constants, ωB97M-V's values with no outer waters were 0.47 V off on average (83% of their mean size), with a mean error of +0.43. The other methods' average misses were: PBE0-D3(BJ) 0.36, r²SCAN-D4 0.27, LC-ωPBE-D3(BJ) 0.44, CCSD(T) 0.29 (on 12). Between like-charged cases that differ only in the ion or the ligand, the 104 changes were off by 29% of their measured mean size, and 99% of the 83 of 0.2 V or more had the right sign. Within one oxidation state, the 46 changes were off by 18% of their measured mean size, and 100% of the 35 of 0.2 V or more had the right sign. The check of ωB97M-V, whose marks were 0.3 V, 50% and 85%, was missed."], "members": [{"member": "citrate", "note": "[Cu(C₆H₅O₇)(H₂O)₃]⁻ + e⁻ ⇌ [Cu(C₆H₅O₇)(H₂O)]²⁻ + 2 H₂O.", "ωB97M-V": 0.1, "PBE0-D3(BJ)": -0.12, "r²SCAN-D4": -0.36, "LC-ωPBE-D3(BJ)": 0.14}, {"member": "nitrilotriacetate", "note": "[Cu(C₆H₆NO₆)(H₂O)₂]⁻ + e⁻ ⇌ [Cu(C₆H₆NO₆)(H₂O)]²⁻ + H₂O.", "ωB97M-V": -0.31, "PBE0-D3(BJ)": -0.51, "r²SCAN-D4": -0.72, "LC-ωPBE-D3(BJ)": -0.34}], "agreement": {"margin": 0.05, "all methods": {"on_each_member's_sign": {"agree": 1, "disagree": 1}, "on_each_pair's_order": {"agree": 1, "disagree": 0}}, "PBE0-D3(BJ) against ωB97M-V": {"on_each_member's_sign": {"agree": 1, "disagree": 1}, "on_each_pair's_order": {"agree": 1, "disagree": 0}, "mean_difference": -0.21, "mean_absolute_difference_as_percent_of_the_mean_size": 102.4, "mean_absolute_difference_in_changes_between_members_as_percent_of_their_mean_size": 4.9}, "r²SCAN-D4 against ωB97M-V": {"on_each_member's_sign": {"agree": 1, "disagree": 1}, "on_each_pair's_order": {"agree": 1, "disagree": 0}, "mean_difference": -0.435, "mean_absolute_difference_as_percent_of_the_mean_size": 212.2, "mean_absolute_difference_in_changes_between_members_as_percent_of_their_mean_size": 12.2}, "LC-ωPBE-D3(BJ) against ωB97M-V": {"on_each_member's_sign": {"agree": 2, "disagree": 0}, "on_each_pair's_order": {"agree": 1, "disagree": 0}, "mean_difference": 0.005, "mean_absolute_difference_as_percent_of_the_mean_size": 17.1, "mean_absolute_difference_in_changes_between_members_as_percent_of_their_mean_size": 17.1}}}]}